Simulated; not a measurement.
{"material": "amorphous Si₀.₉Al₀.₁O₁.₉₅ on GaN", "family": "amorphous insulators on GaN and silicon carbide", "design": {"channel": "GaN", "host": "Si", "guest": "Al", "share": 0.1, "nitrogen": 0}, "what": "one cell of amorphous Si₀.₉Al₀.₁O₁.₉₅", "formula": "Al4O78Si36", "method": "Quenched from the melt with the learned potential PET-MAD, which also gave the vibrations, and relaxed with its cell in r²SCAN (our DFT code). The gap with vibrations is from one snapshot, so its difference from the gap at rest is noisy. A gap is at Γ. It passes over one filled level for every 20 anions, and up to as many empty ones that are spread over fewer than ten atoms. The optical permittivity is from r²SCAN in VASP.", "check_against_measurements": {"summary": "Barriers for holes were compared with 18 photoemission values from three groups, mostly of simple oxides on GaN. A change of insulator within one group's values was 0.63 eV off, against 1.03 eV for predicting no change, but among the metal oxides alone it was hardly better than predicting no change. Barriers for electrons failed the same check (1.6 eV off, no better than no change), and oxynitrides, the interface's own dipole and the other properties are unchecked.", "properties": {"barrier for holes": {"bar": "missed, with an error in a change of 0.63 eV, where 0.5 was allowed and predicting no change gives 1.03", "least_change_taken_as_resolved": "0.65 eV"}}, "failed": {"barrier for electrons": "an error in a change of 1.63 eV, against a bar of 0.50 and 1.60 for predicting no change"}}, "caveats": ["The hybrid's gaps of these glasses can miss those of real films by about 2 eV either way. Silica's is 9.9 eV against a measured 8.9 (Afanas'ev and Stesmans, 2000), and MgO's barriers on GaN are 2.3 eV for holes and 0.1 for electrons, against a measured 1.2 and 2.8 (Supardan and colleagues, 2019)."], "caution": "Some of these results are doubtful; see the notes after them.", "quench_ps": 13.8, "partly_crystallised": false, "density_g_cm3": 2.26, "optical_permittivity_zz": 2.158, "gap_ev": {"r2scan": 5.411, "hse06": 6.537, "dielectric_dependent_pbe0": 9.549, "dielectric_dependent_pbe0_with_vibrations": 9.176}, "cations": {"Al": {"anions_around": 4.25, "median_bond_angstrom": 1.764}, "Si": {"anions_around": 4.028, "median_bond_angstrom": 1.618}}, "largest_force_left_ev_angstrom": 0.017, "structure_from_learned_potential": {"lattice_angstrom": [[11.996, 0.0, 0.0], [0.0, 11.996, 0.0], [0.0, 0.0, 11.996]], "sites_fractional": [["O", 0.8943, 0.8304, 0.9916], ["O", 0.3084, 0.0173, 0.0833], ["O", 0.4651, 0.2391, 0.8858], ["O", 0.2418, 0.6738, 0.4816], ["O", 0.9047, 0.0997, 0.3207], ["O", 0.4471, 0.407, 0.0243], ["O", 0.7464, 0.651, 0.0314], ["Si", 0.1387, 0.2584, 0.7454], ["O", 0.5644, 0.9141, 0.6361], ["O", 0.4535, 0.0109, 0.4771], ["O", 0.3358, 0.496, 0.6903], ["O", 0.4249, 0.8404, 0.7772], ["O", 0.5365, 0.4412, 0.6064], ["O", 0.3416, 0.7348, 0.0544], ["Si", 0.4777, 0.7347, 0.0529], ["O", 0.5171, 0.6584, 0.1571], ["Si", 0.439, 0.7113, 0.8138], ["Si", 0.2539, 0.7396, 0.9516], ["O", 0.0949, 0.1615, 0.4217], ["O", 0.1461, 0.6593, 0.9728], ["O", 0.232, 0.9464, 0.4465], ["Si", 0.2134, 0.4582, 0.6527], ["Si", 0.4284, 0.3552, 0.1474], ["Si", 0.8829, 0.5738, 0.7658], ["Si", 0.6194, 0.1645, 0.1485], ["O", 0.7225, 0.945, 0.9795], ["Si", 0.5904, 0.9641, 0.9906], ["O", 0.9873, 0.9804, 0.4961], ["O", 0.5618, 0.9826, 0.8591], ["Si", 0.8518, 0.9594, 0.0085], ["Si", 0.0038, 0.3516, 0.0661], ["Si", 0.0517, 0.5697, 0.9447], ["O", 0.8058, 0.5288, 0.4442], ["O", 0.9222, 0.0411, 0.9267], ["O", 0.8348, 0.6863, 0.8279], ["O", 0.2997, 0.3193, 0.1414], ["Al", 0.1753, 0.8657, 0.3321], ["O", 0.2255, 0.3751, 0.5507], ["O", 0.9414, 0.6175, 0.0162], ["O", 0.6445, 0.3739, 0.9627], ["Si", 0.9567, 0.279, 0.5829], ["O", 0.8995, 0.1795, 0.5165], ["Si", 0.786, 0.3395, 0.7699], ["O", 0.0072, 0.5643, 0.8192], ["O", 0.7291, 0.2245, 0.0918], ["Al", 0.197, 0.2584, 0.4683], ["O", 0.0237, 0.5952, 0.4588], ["O", 0.0482, 0.2036, 0.8276], ["O", 0.8909, 0.5733, 0.6338], ["Si", 0.497, 0.9483, 0.7479], ["Si", 0.1905, 0.2898, 0.2172], ["Si", 0.758, 0.3123, 0.9982], ["Al", 0.829, 0.5471, 0.0936], ["O", 0.7431, 0.7107, 0.3329], ["O", 0.9888, 0.2252, 0.0278], ["O", 0.4443, 0.4569, 0.2321], ["O", 0.7873, 0.9176, 0.3078], ["Si", 0.4664, 0.506, 0.7029], ["O", 0.4263, 0.7965, 0.4931], ["O", 0.135, 0.0625, 0.9628], ["Si", 0.9866, 0.8456, 0.4827], ["Si", 0.8085, 0.0366, 0.2528], ["O", 0.0579, 0.7739, 0.5772], ["O", 0.5671, 0.0757, 0.0616], ["O", 0.6255, 0.5355, 0.3092], ["O", 0.9655, 0.3947, 0.5148], ["Si", 0.3221, 0.0382, 0.4224], ["Si", 0.3854, 0.1679, 0.7962], ["O", 0.5123, 0.6926, 0.9269], ["O", 0.4358, 0.0646, 0.7026], ["O", 0.8307, 0.5356, 0.2319], ["O", 0.6676, 0.3064, 0.716], ["O", 0.6858, 0.0999, 0.248], ["Si", 0.5618, 0.3098, 0.631], ["O", 0.2591, 0.2023, 0.7578], ["Si", 0.5036, 0.5729, 0.2642], ["O", 0.1537, 0.3915, 0.7577], ["Si", 0.2379, 0.0485, 0.1944], ["O", 0.2233, 0.319, 0.3402], ["O", 0.4318, 0.6258, 0.3642], ["Si", 0.5139, 0.3624, 0.9187], ["O", 0.2276, 0.8708, 0.9305], ["O", 0.886, 0.3071, 0.6913], ["O", 0.081, 0.2362, 0.6231], ["O", 0.0727, 0.3556, 0.1801], ["O", 0.8078, 0.2668, 0.883], ["Si", 0.7547, 0.8261, 0.3984], ["O", 0.5292, 0.8613, 0.0536], ["O", 0.5692, 0.2218, 0.5302], ["Si", 0.2556, 0.0017, 0.9609], ["O", 0.344, 0.0615, 0.8797], ["Si", 0.119, 0.6581, 0.5358], ["O", 0.1523, 0.9515, 0.2202], ["O", 0.6325, 0.8633, 0.4435], ["O", 0.5039, 0.4492, 0.8191], ["O", 0.8604, 0.3987, 0.0544], ["O", 0.8609, 0.0116, 0.1307], ["O", 0.0653, 0.4434, 0.9885], ["O", 0.4931, 0.6383, 0.7144], ["Si", 0.9774, 0.101, 0.4356], ["Si", 0.0236, 0.1302, 0.9366], ["Si", 0.3469, 0.7207, 0.409], ["Si", 0.8438, 0.7106, 0.9607], ["O", 0.8531, 0.8124, 0.4902], ["Al", 0.449, 0.1452, 0.5683], ["O", 0.4434, 0.2557, 0.6828], ["O", 0.2939, 0.785, 0.306], ["O", 0.315, 0.1559, 0.4976], ["O", 0.8007, 0.4711, 0.8028], ["O", 0.3108, 0.6805, 0.8437], ["O", 0.5218, 0.2558, 0.1734], ["Si", 0.9226, 0.5232, 0.5108], ["Si", 0.7514, 0.5773, 0.3309], ["O", 0.1667, 0.1621, 0.1826], ["O", 0.1406, 0.5707, 0.6366], ["Si", 0.5204, 0.8894, 0.51], ["O", 0.3337, 0.0674, 0.292], ["O", 0.0465, 0.8116, 0.3683]]}, "structure_after_r2scan": {"lattice_angstrom": [[11.727, -0.039, -0.367], [-0.039, 11.812, -0.096], [-0.367, -0.096, 12.57]], "sites_fractional": [["O", 0.8982, 0.8265, 0.9821], ["O", 0.3188, 0.0335, 0.0866], ["O", 0.4697, 0.2418, 0.8811], ["O", 0.2547, 0.6514, 0.4738], ["O", 0.9111, 0.0935, 0.3124], ["O", 0.4406, 0.4032, 0.0176], ["O", 0.7421, 0.6553, 0.025], ["Si", 0.1221, 0.2525, 0.7481], ["O", 0.5543, 0.9048, 0.645], ["O", 0.4532, 0.0093, 0.4874], ["O", 0.3274, 0.4695, 0.7124], ["O", 0.4057, 0.8393, 0.7765], ["O", 0.5276, 0.442, 0.6258], ["O", 0.3463, 0.7381, 0.0572], ["Si", 0.4841, 0.7368, 0.0512], ["O", 0.5279, 0.6611, 0.1525], ["Si", 0.4228, 0.7121, 0.8204], ["Si", 0.2507, 0.7468, 0.9599], ["O", 0.0916, 0.1807, 0.4209], ["O", 0.1412, 0.67, 0.9852], ["O", 0.2322, 0.9483, 0.428], ["Si", 0.2026, 0.452, 0.6555], ["Si", 0.4316, 0.3541, 0.1361], ["Si", 0.8858, 0.5766, 0.7599], ["Si", 0.628, 0.166, 0.1342], ["O", 0.725, 0.9463, 0.9766], ["Si", 0.5913, 0.9654, 0.9834], ["O", 0.0018, 0.9869, 0.4863], ["O", 0.5589, 0.9744, 0.8562], ["Si", 0.8572, 0.9546, 0.0117], ["Si", 0.0117, 0.3614, 0.0676], ["Si", 0.0517, 0.5742, 0.946], ["O", 0.8101, 0.5272, 0.4368], ["O", 0.9232, 0.0439, 0.9408], ["O", 0.824, 0.6794, 0.8253], ["O", 0.3034, 0.3069, 0.1384], ["Al", 0.175, 0.862, 0.318], ["O", 0.2092, 0.3735, 0.5519], ["O", 0.9368, 0.6136, 0.0087], ["O", 0.6487, 0.3806, 0.9726], ["Si", 0.9376, 0.2649, 0.589], ["O", 0.889, 0.1791, 0.4978], ["Si", 0.7851, 0.328, 0.7724], ["O", 0.0126, 0.5755, 0.8216], ["O", 0.742, 0.2215, 0.0842], ["Al", 0.2063, 0.2684, 0.4556], ["O", 0.0264, 0.5831, 0.4667], ["O", 0.0373, 0.2091, 0.8354], ["O", 0.891, 0.5895, 0.6333], ["Si", 0.4865, 0.9418, 0.7485], ["Si", 0.2001, 0.291, 0.2179], ["Si", 0.7658, 0.3158, 0.0002], ["Al", 0.8297, 0.5592, 0.0976], ["O", 0.7195, 0.7107, 0.3503], ["O", 0.9943, 0.2332, 0.0305], ["O", 0.4397, 0.4619, 0.2143], ["O", 0.7771, 0.9144, 0.3091], ["Si", 0.458, 0.5033, 0.7187], ["O", 0.4334, 0.789, 0.4856], ["O", 0.1423, 0.0776, 0.9668], ["Si", 0.9997, 0.8503, 0.4685], ["Si", 0.8115, 0.0251, 0.2464], ["O", 0.0827, 0.7785, 0.5541], ["O", 0.5677, 0.083, 0.0443], ["O", 0.634, 0.5229, 0.2909], ["O", 0.9483, 0.3937, 0.5487], ["Si", 0.3272, 0.0402, 0.4165], ["Si", 0.38, 0.168, 0.7986], ["O", 0.5067, 0.6966, 0.9278], ["O", 0.4229, 0.0597, 0.7066], ["O", 0.8383, 0.5662, 0.2314], ["O", 0.652, 0.3037, 0.742], ["O", 0.6912, 0.0955, 0.2296], ["Si", 0.552, 0.3085, 0.648], ["O", 0.2485, 0.2036, 0.7665], ["Si", 0.5102, 0.5735, 0.2521], ["O", 0.1285, 0.3896, 0.745], ["Si", 0.2476, 0.0484, 0.1931], ["O", 0.241, 0.3252, 0.336], ["O", 0.4463, 0.6244, 0.3521], ["Si", 0.5159, 0.3663, 0.9215], ["O", 0.2296, 0.8801, 0.94], ["O", 0.8538, 0.2646, 0.6855], ["O", 0.0592, 0.214, 0.6351], ["O", 0.085, 0.3661, 0.1787], ["O", 0.8142, 0.2745, 0.8897], ["Si", 0.7527, 0.831, 0.404], ["O", 0.5358, 0.8656, 0.0514], ["O", 0.5644, 0.2198, 0.5518], ["Si", 0.2626, 0.0129, 0.967], ["O", 0.3472, 0.0648, 0.8843], ["Si", 0.1329, 0.6522, 0.5299], ["O", 0.1672, 0.9416, 0.2047], ["O", 0.6425, 0.8782, 0.4634], ["O", 0.5097, 0.4603, 0.8321], ["O", 0.8668, 0.4069, 0.0623], ["O", 0.8668, 0.988, 0.1358], ["O", 0.0711, 0.4468, 0.9877], ["O", 0.4704, 0.6394, 0.7229], ["Si", 0.9787, 0.1072, 0.4283], ["Si", 0.0237, 0.138, 0.9415], ["Si", 0.3529, 0.7076, 0.4024], ["Si", 0.838, 0.7067, 0.9524], ["O", 0.8655, 0.8152, 0.4827], ["Al", 0.442, 0.1406, 0.5795], ["O", 0.4307, 0.2522, 0.6876], ["O", 0.2873, 0.7692, 0.3064], ["O", 0.3166, 0.1586, 0.4903], ["O", 0.8158, 0.4616, 0.7835], ["O", 0.2955, 0.6822, 0.8548], ["O", 0.5342, 0.2612, 0.1621], ["Si", 0.9195, 0.524, 0.5207], ["Si", 0.755, 0.5814, 0.3282], ["O", 0.167, 0.1594, 0.1952], ["O", 0.153, 0.5785, 0.6372], ["Si", 0.5233, 0.8873, 0.5179], ["O", 0.3461, 0.0661, 0.2934], ["O", 0.0419, 0.8167, 0.3533]]}, "notes_on_the_results": {"known_limit": "Against 12 measured cases on GaN and SiC, ten of this method's conduction edges were within about 0.8 eV, as often high as low. MgO's was about 3 eV too low, and that of an oxide of Al and Ti 1.5 eV too high. So a change in the barrier for electrons between insulators was no better than predicting none. "}, "run_times": ["r²SCAN and HSE06 on the channel's crystal in our DFT code (4 atoms): 11 s on 16 vCPUs (Intel Xeon).", "melt, quench and vibrations of the glass with PET-MAD, 6 runs (118 atoms): 2,426 to 2,746 s each on 4 vCPUs (AMD EPYC).", "r²SCAN relaxation of the glass in our DFT code, 6 runs (118 atoms): 82 to 181 s each on 16 vCPUs (AMD EPYC, Intel Xeon).", "levels of the glass in our DFT code, once with HSE06 and twice with dielectric-dependent PBE0, 6 runs (118 atoms): 219 to 574 s each on 16 vCPUs (AMD EPYC, Intel Xeon).", "melt and quench of the insulator on the channel with PET-MAD, 10 runs (298 atoms): 605 to 1,744 s each on 16 vCPUs (AMD EPYC, Intel Xeon).", "r²SCAN relaxation of the stack in our DFT code, 10 runs (388 atoms): 229 to 1,072 s each on 16 vCPUs (AMD EPYC, Intel Xeon)."]}